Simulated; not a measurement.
{"formula": "K5BrO6", "space_group": "C2/m", "property": "relaxed structure and formation energy", "method": {"name": "r²SCAN", "program": "dft", "known_error": "On oxides and halides in our tests, it missed measured formation enthalpies by 0.07 eV per atom and volumes by 1% on average. Its competing phases and elements may have used any of our builds. Put on one zero, their energies agreed within 0.13 meV per atom in nine of ten, but about one magnetic run in fifty ended in another state."}, "notes": ["A learned potential took the relaxation's first steps, and DFT finished it. No distortion of lower symmetry was looked for, except any that an order of spins or orbitals brings, so the crystal may be unstable against one.", "The hull is built from a list of measured and predicted phases of these elements, in the same method. Most of those were relaxed by a learned potential and then loosely by DFT, which in a few left the potential's cell as it was.", "A label such as K1 counts that element's sites, in the structure's order.", "The formation energy is relative to bcc K, solid Br₂ and O₂ molecules.", "Our list of phases has no other structure of this formula, so none was compared.", "The gap in r²SCAN is typically 20 to 30% too narrow, by our tests."], "structure": {"cell": {"a": 6.404, "b": 10.861, "c": 6.157, "beta": 111.3}, "sites": [["K", "2a", 0, 0, 0], ["K", "4g", 0, 0.3326, 0], ["K", "4h", 0, 0.1657, 0.5], ["Br", "2d", 0, 0.5, 0.5], ["O", "4i", 0.3292, 0, 0.6795], ["O", "8j", 0.1799, 0.3805, 0.6864]], "relaxed_in": "r²SCAN", "before_relaxation": {"source": "a guess, made by putting other elements into a structure that a learned potential had relaxed, and scaling its cell", "space_group": "C2/m", "cell": {"a": 6.436, "b": 10.95, "c": 6.258, "beta": 111.12}, "sites": [["K", "2a", 0, 0, 0], ["K", "4g", 0, 0.3371, 0], ["K", "4h", 0, 0.1662, 0.5], ["Br", "2d", 0, 0.5, 0.5], ["O", "4i", 0.3206, 0, 0.6828], ["O", "8j", 0.1847, 0.3771, 0.6927]]}}, "values": {"formation_energy_eV_per_atom": -0.934, "energy_above_hull_meV_per_atom": 266, "cohesive_energy_eV_per_atom": 2.82, "band_gap_eV": 1.28, "gap_is_direct": false, "least_direct_gap_eV": 1.34, "density_g_per_cm3": 3.09, "volume_Å3_per_atom": 16.62, "magnetic_order": "none", "dimensions_of_bonding": 3, "is_polar": false, "nearest_neighbours_Å": {"Br–O": 1.82, "K–O": 2.6}, "neighbours": {"K1": "6 O (4 at 2.60 and 2 at 3.37 Å) [4 more O at 3.94 to 4.02 Å]", "K2": "6 O (2 at 2.61, 2 at 2.63 and 2 at 3.23 Å)", "K3": "6 O (2 at 2.67, 2 at 2.69 and 2 at 2.73 Å)", "Br": "6 O (2 at 1.82 and 4 at 1.84 Å) [BrO₆ octahedron]", "O1": "1 Br at 1.82 Å and 5 K (2 at 2.61, 2 at 2.69 and 1 at 3.37 Å)", "O2": "1 Br at 1.84 Å and 5 K (4 at 2.60 to 2.73 and 1 at 3.23 Å)"}, "shortest_distances_of_other_pairs_Å": {"K–Br": 3.55, "K–K": 3.55}, "lowest_mixture_of_other_formulas": [{"formula": "K4(O2)3", "space_group": "R3c", "share_of_atoms": 0.833, "formation_energy_eV_per_atom": -1.043, "structure_is_by_analogy": true}, {"formula": "KBr", "space_group": "Fm-3m", "share_of_atoms": 0.167, "formation_energy_eV_per_atom": -1.988, "structure_is_from": "the Materials Project"}], "energy_above_that_mixture_meV_per_atom": 266}, "notes_on_the_results": {"notes": ["No moments survive from a start with parallel spins.", "The band gap is indirect, from the zone-boundary point k = (0.5, 0.5, −0.5) to Γ. The least direct gap lies at Γ. Here k is in the reciprocal axes of the conventional cell."]}, "run_times": {"relaxation_and_ground_state": ["The learned potential PET-MAD, first guess at the structure, which DFT may not use (12 atoms): 13 s on 4 vCPUs (AMD EPYC).", "r²SCAN single point, 2 runs (12 atoms): 27 s (60 k-points, spin-polarised) and 33 s (6×6×6 k-mesh) on 4 vCPUs (Intel Xeon).", "r²SCAN relaxation (12 atoms, 60 k-points, 5 steps): 5 s on 16 vCPUs (AMD EPYC).", "r²SCAN single point with band energies (12 atoms, 60 k-points, bands at 106 k-points): 9 s on 16 vCPUs (Intel Xeon).", "r²SCAN single point with band energies (12 atoms, 60 k-points, bands at 52 k-points): 30 s on 4 vCPUs (Intel Xeon).", "Together these used 11 vCPU-minutes."]}}